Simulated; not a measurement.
{"formula": "C6H12Cl2GeSe2", "space_group": "Cmc2_1", "property": "Seebeck coefficient against doping and temperature", "of": {"carriers": "electrons"}, "method": {"name": "Boltzmann equation at a constant relaxation time, on HSE06's bands with spin–orbit coupling, as our own script fitted them to its levels and r²SCAN's", "program": "The DFT code and BoltzTraP2 26.3.1", "known_error": "In our only tests with gaps over 1 eV in r²SCAN, on three oxides and TiCoSb, whose gaps reach 2.2 eV, it fell short of all 14 measured coefficients, typically by a third. Our checks add no k-points between the lines that a note describes, so a value can occasionally be off by several times what they show, above all where many bands cross near an edge, as in a supercell."}, "notes": ["Each mass is that of one parabolic band with as many electrons and the same conductivity or Seebeck coefficient.", "The values without an axis are for grains of all orientations side by side.", "While one sign of carrier conducts, the coefficient depends on how the relaxation time changes with energy, and not on its length. The second set of values has scattering in proportion to the density of states, which in doped crystals missed measurements by more, nearly always falling short, and sometimes had the wrong sign.", "The highest power factor is sought among the dopings of 10¹⁷ to 10²¹ per cm³ that give the coefficient the carriers' own sign, and leave the Fermi level within 0.5 eV of the gap.", "Doping only moves the Fermi level in the static crystal's bands, which is crude at 10²¹ per cm³. Phonon drag and polarons are left out, and whether the crystal can be so doped or so heated isn't calculated.", "The remaining notes are on the crystal's structure and ground state.", "The gap in r²SCAN+rVV10 is typically 20 to 30% too narrow, by our tests."], "values": {"net_doping_per_cm3": [1e+18, 1e+19, 1e+20, 1e+21], "seebeck_coefficient_microvolt_per_K": {"300 K": [-607, -410, -222, -66], "600 K": [-694, -496, -300, -118], "900 K": [-736, -538, -340, -148]}, "seebeck_coefficient_with_scattering_by_density_of_states_microvolt_per_K": {"300 K": [-533, -336, -154, -50], "600 K": [-642, -444, -253, -98], "900 K": [-700, -501, -306, -128]}, "seebeck_coefficient_by_axis_microvolt_per_K": {"a": {"300 K": [-636, -439, -245, -75], "600 K": [-727, -528, -332, -158], "900 K": [-778, -580, -383, -193]}, "b": {"300 K": [-592, -395, -205, -32], "600 K": [-663, -465, -268, -82], "900 K": [-706, -508, -310, -124]}, "c": {"300 K": [-600, -402, -216, -66], "600 K": [-685, -487, -291, -102], "900 K": [-718, -520, -321, -122]}}, "conductivity_over_relaxation_time_1e18_per_ohm_m_s": {"300 K": [0.021, 0.21, 2.1, 16], "600 K": [0.018, 0.18, 1.8, 15], "900 K": [0.016, 0.16, 1.6, 14]}, "conductivity_over_relaxation_time_by_axis_1e18_per_ohm_m_s": {"a": {"300 K": [0.013, 0.13, 1.4, 13], "600 K": [0.014, 0.14, 1.4, 14], "900 K": [0.015, 0.15, 1.5, 15]}, "b": {"300 K": [0.0053, 0.052, 0.5, 3.0], "600 K": [0.0037, 0.037, 0.35, 2.4], "900 K": [0.0028, 0.028, 0.27, 2.1]}, "c": {"300 K": [0.045, 0.45, 4.3, 33], "600 K": [0.036, 0.36, 3.5, 29], "900 K": [0.03, 0.3, 2.9, 25]}}, "fermi_level_above_the_conduction_band_bottom_eV": {"300 K": [-0.11, -0.05, 0.01, 0.13], "600 K": [-0.29, -0.17, -0.05, 0.12], "900 K": [-0.49, -0.31, -0.13, 0.09]}, "conductivity_mass_in_electron_masses": {"300 K": [1.3, 1.3, 1.4, 1.7], "600 K": [1.6, 1.6, 1.6, 1.8], "900 K": [1.8, 1.8, 1.8, 2.0]}, "seebeck_mass_in_electron_masses": {"300 K": [2.4, 2.4, 2.5, 2.3], "600 K": [2.4, 2.4, 2.4, 2.2], "900 K": [2.2, 2.2, 2.2, 2.0]}, "highest_power_factor_over_relaxation_time_1e10_W_per_m_K2_s": {"300 K": 12, "600 K": 24, "900 K": 32}, "doping_at_that_power_factor_per_cm3": {"300 K": 3e+20, "600 K": 5e+20, "900 K": 7e+20}, "seebeck_coefficient_at_that_power_factor_microvolt_per_K": {"300 K": -149, "600 K": -166, "900 K": -176}, "gap_of_these_bands_eV": 3.27}, "structure": {"cell": {"a": 8.985, "b": 11.466, "c": 10.561}, "sites": [["Ge", "4a", 0, 0.0764, -0.003], ["C", "4a", 0, 0.2236, 0.5844], ["C", "4a", 0, 0.4255, 0.2939], ["C", "8b", 0.1446, 0.3796, 0.3491], ["C", "8b", 0.1447, 0.2846, 0.6169], ["H", "4a", 0, 0.1423, 0.6398], ["H", "4a", 0, 0.1959, 0.4852], ["H", "4a", 0, 0.4017, 0.1932], ["H", "4a", 0, 0.4791, 0.7974], ["H", "8b", 0.1504, 0.2845, 0.3481], ["H", "8b", 0.1475, 0.3112, 0.716], ["H", "8b", 0.2394, 0.2274, 0.5983], ["H", "8b", 0.2389, 0.413, 0.2948], ["Se", "8b", 0.1866, 0.4297, 0.5239], ["Cl", "4a", 0, 0.0931, 0.2169], ["Cl", "4a", 0, 0.2727, 0.9522]], "relaxed_in": "r²SCAN+rVV10", "starting_structure": "a measured one from the Crystallography Open Database"}, "ground_state": {"method": "r²SCAN+rVV10", "program": "dft", "energy_above_hull_meV_per_atom": 98, "magnetic_order": "none"}, "notes_on_the_results": {"notes": ["The bands are r²SCAN's, corrected by a fit to HSE06's own levels at 35 k-points. Near the edges the fit misses a point that is left out of it by about 2 meV, on average.", "The bands have a gap of 3.27 eV, against a gap of 2.70 eV in r²SCAN with spin–orbit coupling.", "Within 0.3 eV of their bottom, the conduction bands have minima at the zone-boundary point k = (0, 1, 0) (one valley), at a point near k = (0.43, 0.33, 0) (2 valleys, in one spin–orbit branch, 0.04 eV higher), at the zone-boundary point k = (0.5, 0.5, 0) (2 valleys, in one spin–orbit branch, 0.06 eV higher) and at a point near k = (0.57, 0.27, 0) (4 valleys, in one spin–orbit branch, 0.20 eV higher). Here k is in the reciprocal axes of the conventional cell. Valleys with a barrier of under 15 meV between them count as one. Where the coupling parts the spins, a valley that is named for a point may lie beside it. Where two bands cross, the interpolation can make the crossing look like a valley.", "The sums count the calculated bands' states within 1.2 eV of the band edges, with BoltzTraP2's limit on the Fermi function's argument (fd._FD_XMAX) set to 60. For the second set, our script finds the mean squared velocity at each energy in bins of 0.005 meV, on up to eight randomly shifted k-meshes.", "BoltzTraP2 interpolated the bands from 529 k-points that symmetry leaves distinct, and misses further points near the edges by about 1 meV. The crystal's lattice planes lie up to 10.6 Å apart, so each k-point near a band edge was put on a line of 12 across the zone, at right angles to those planes. As a check, the sums were repeated with lines of half as many, and with a Fourier series that is smoother from one line to the next, each time with other random shifts. That changes the given tables of Seebeck coefficients and conductivities by 2% or less, with a coefficient's size taken as at least 86 μV/K and at most 500."]}, "run_times": {"this_property": ["r²SCAN single point (46 atoms, 24 k-points): 29 s on 4 vCPUs (AMD EPYC).", "r²SCAN single point (46 atoms, 96 k-points): 24 s on 16 vCPUs (AMD EPYC).", "r²SCAN single point with band energies, 3 runs (46 atoms, 24 k-points): from 18 s (bands at 9 k-points) to 25 s (bands at 43 k-points) on 16 vCPUs (AMD EPYC), summing to 62 s.", "r²SCAN+SOC single point with band energies, 9 runs (46 atoms, 24 k-points): from 52 s (bands at 5 k-points) to 3.5 min (bands at 64 k-points) on 16 vCPUs, summing to 17 min.", "Gaussian-process model of a hybrid's correction to the bands, 3 runs: 3 to 4 s each on 4 vCPUs (Intel Xeon), summing to 10 s.", "HSE06+SOC single point with band energies, 4 runs (46 atoms, 8 k-points, light settings): from 3.0 min (bands at 6 k-points) to 7.8 min (bands at 9 k-points) on 32 vCPUs (Intel Xeon), summing to 21 min.", "r²SCAN+SOC single point with band energies, 3 runs (46 atoms, 24 k-points, bands at 54 k-points): 1.9 to 3.9 min each on 16 vCPUs (Intel Xeon), summing to 9.5 min.", "BoltzTraP2, band interpolation and Boltzmann transport, 3 runs (46 atoms, 16 bands): from 14 s to 15 s (both of those: 529 irreducible k-points) on 4 vCPUs (AMD EPYC), summing to 43 s.", "BoltzTraP2, band interpolation and search for valleys (46 atoms, 16 bands, 373 irreducible k-points): 3 s on 4 vCPUs (AMD EPYC).", "Together these used 19 vCPU-hours."]}}